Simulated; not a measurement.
{"formula": "Mn2(CO3)3", "space_group": "P1", "property": "relaxed structure and formation energy", "method": {"name": "r²SCAN+U (U = 1.7 eV on Mn)", "program": "dft", "known_error": "On oxides and halides with a U in our tests, it missed measured formation enthalpies by 0.03 eV per atom and volumes by 1% on average. Its competing phases and elements may have used any of our builds. Put on one zero, their energies agreed within 0.13 meV per atom in nine of ten, but about one magnetic run in fifty ended in another state."}, "notes": ["A learned potential took the relaxation's first steps, and DFT finished it. No distortion of lower symmetry was looked for, except any that an order of spins or orbitals brings, so the crystal may be unstable against one.", "The hull is built from a list of measured and predicted phases of these elements, in the same method. Most of those were relaxed by a learned potential and then loosely by DFT, which in a few left the potential's cell as it was.", "The energies of the metals with a U, and of O₂, F₂ and Cl₂, each have a shift that is fitted to measured formation enthalpies.", "A label such as Mn1 counts that element's sites, in the structure's order.", "The formation energy is relative to Mn's fitted energy, graphite and O₂'s fitted energy.", "Its gap is called direct or indirect in the zone of the magnetic cell, which is twice as large as the crystal's primitive cell and folds its bands.", "In our tests on oxides, the gap in r²SCAN with a U missed measured ones by 0.5 eV on average, and was about as often too wide as too narrow.", "r²SCAN+U can choose the wrong magnetic order, or give one to a crystal that really has none.", "With a U, an order of the d orbitals can distort a crystal far more than it really does."], "caution": "Some of these results are doubtful; see the notes after them.", "structure": {"cell": {"a": 7.525, "b": 7.559, "c": 7.578, "alpha": 107.67, "beta": 105.69, "gamma": 106.74}, "sites": [["Mn", "1a", 0, 0, 0], ["Mn", "1a", 0.0671, 0.3939, 0.5435], ["Mn", "1a", 0.3858, 0.5154, 0.0641], ["Mn", "1a", 0.5212, 0.0539, 0.381], ["C", "1a", 0.1697, 0.7571, 0.9546], ["C", "1a", 0.3174, 0.6796, 0.4288], ["C", "1a", 0.4305, 0.3197, 0.6812], ["C", "1a", 0.6784, 0.4182, 0.3228], ["C", "1a", 0.7701, 0.9373, 0.1558], ["C", "1a", 0.9338, 0.1368, 0.7487], ["O", "1a", 0.0515, 0.7904, 0.8247], ["O", "1a", 0.1127, 0.2084, 0.8951], ["O", "1a", 0.2096, 0.5993, 0.893], ["O", "1a", 0.2367, 0.8795, 0.1389], ["O", "1a", 0.2548, 0.2682, 0.5489], ["O", "1a", 0.257, 0.6319, 0.5565], ["O", "1a", 0.2643, 0.5392, 0.2539], ["O", "1a", 0.4268, 0.8648, 0.4865], ["O", "1a", 0.4892, 0.4264, 0.8682], ["O", "1a", 0.5427, 0.237, 0.2569], ["O", "1a", 0.5576, 0.2624, 0.6257], ["O", "1a", 0.6223, 0.8861, 0.206], ["O", "1a", 0.6282, 0.543, 0.2613], ["O", "1a", 0.7949, 0.0005, 0.7518], ["O", "1a", 0.8081, 0.8028, 0.0397], ["O", "1a", 0.8581, 0.48, 0.4446], ["O", "1a", 0.8927, 0.1227, 0.2063], ["O", "1a", 0.8987, 0.1986, 0.6071]], "relaxed_in": "r²SCAN+U (U = 1.7 eV on Mn)", "before_relaxation": {"source": "a calculated one from the Alexandria database", "space_group": "R3", "cell": {"a": 12.406, "c": 8.647}, "sites": [["Mn", "3a", 0, 0, 0], ["Mn", "9b", 0.0623, 0.264, 0.3171], ["C", "9b", 0.1406, 0.4634, 0.6159], ["C", "9b", 0.1794, 0.7168, 0.1343], ["O", "9b", 0.043, 0.3648, 0.5663], ["O", "9b", 0.0458, 0.1875, 0.075], ["O", "9b", 0.0692, 0.8479, 0.4711], ["O", "9b", 0.1572, 0.0659, 0.8709], ["O", "9b", 0.1758, 0.7755, 0.2542], ["O", "9b", 0.19, 0.0871, 0.3454]]}}, "values": {"formation_energy_eV_per_atom": -1.613, "energy_above_hull_meV_per_atom": 70, "band_gap_eV": 0.9, "gap_is_direct": false, "least_direct_gap_eV": 0.93, "density_g_per_cm3": 2.66, "volume_Å3_per_atom": 12.92, "magnetic_order": "antiferromagnetic", "kind_of_order_is_decided_in_this_method": true, "net_moment_μB_per_formula_unit": 0.0, "dimensions_of_bonding": 3, "is_polar": true, "nearest_neighbours_Å": {"C–O": 1.25, "Mn–O": 1.89}, "neighbours": {"Mn1 and Mn4": "6 O (5 at 1.89 to 2.11 and 1 at 2.37 to 2.58 Å)", "Mn2 and Mn3": "6 O (4 at 1.89 to 1.97 and 2 at 2.30 to 2.54 Å)", "C1, C2, C3, C4, C5 and C6": "3 O at 1.25 to 1.32 Å", "O1, O5, O6, O7, O8, O9, O10, O11, O13, O14, O15 and O16": "1 C at 1.25 to 1.29 Å and 1 Mn at 1.89 to 2.09 Å (C–O–Mn 90 to 144°)", "O2, O3, O4, O12 and O17": "1 C at 1.27 to 1.32 Å and 2 Mn (1 at 1.97 to 2.11 and 1 at 2.30 to 2.54 Å)", "O18": "1 C at 1.29 Å and 2 Mn at 1.92 and 2.58 Å"}, "shortest_distances_of_other_pairs_Å": {"Mn–C": 2.36, "Mn–Mn": 3.68}, "lowest_mixture_of_other_formulas": [{"formula": "CO2", "space_group": "Pa-3", "share_of_atoms": 0.429, "formation_energy_eV_per_atom": -1.463, "structure_is_from": "the Materials Project"}, {"formula": "MnCO3", "space_group": "R-3c", "share_of_atoms": 0.357, "formation_energy_eV_per_atom": -1.855, "structure_is_from": "the Materials Project"}, {"formula": "MnO2", "space_group": "P4_2/mnm", "share_of_atoms": 0.214, "formation_energy_eV_per_atom": -1.836, "structure_is_from": "the Materials Project"}], "energy_above_that_mixture_meV_per_atom": 70}, "notes_on_the_results": {"notes": ["The crystal's relaxation began in space group R3 with 28 atoms in the primitive cell, and didn't keep that symmetry.", "Through its 6 O, Mn1 shares edges with 3 C, and corners with 3 Mn (Mn–O–Mn 127 to 131°). Through their 6 O, Mn2 to Mn4 each share corners with 3 Mn (Mn–O–Mn 109 to 131°) and 6 C. Through their 3 O, C1, C5 and C6 each share an edge with 1 Mn, and corners with 3 Mn. Through their 3 O, C2 to C4 each share corners with 3 Mn.", "No other structure of this formula was found to lie lower.", "Occupations of the d shells' natural orbitals, out of 1 for each spin, with U = 1.7 eV on Mn: Mn1, majority 1.00 × 2, 0.99, 0.98, 0.52 and minority 0.23, 0.15, 0.06, 0.05, 0.04; Mn4, majority 0.99 × 3, 0.98, 0.47 and minority 0.23, 0.11, 0.08, 0.06, 0.05; Mn3, majority 0.99 × 3, 0.98, 0.47 and minority 0.24, 0.10, 0.08, 0.06, 0.05; Mn2, majority 0.99 × 3, 0.98, 0.48 and minority 0.23, 0.10, 0.09, 0.05 × 2.", "The electrons with a U may settle in several states, and this is the lowest that a search found in this cell. The orbitals with a U have less symmetry than the starting structure, and the atoms were free to follow."]}, "run_times": {"relaxation_and_ground_state": ["The learned potential PET-OMat, first guess at the structure, which DFT may not use (28 atoms): 9 s on 4 vCPUs (AMD EPYC).", "r²SCAN+U single point, 6 runs (28 atoms, 3×3×3 k-mesh, spin-polarised): 35 s to 1.8 min each on 4 vCPUs (Intel Xeon), summing to 8.1 min.", "r²SCAN+U single point, 45 runs (spin-polarised): from 10 s (56 atoms, 12 k-points, light settings) to 2.9 min (56 atoms, 96 k-points) on 16 vCPUs, summing to 31 min.", "r²SCAN+U search for the lowest filling of the orbitals, 2 runs (28 atoms, spin-polarised, light settings): 92 s (8 k-points) and 6.2 min (2×2×2 k-mesh) on 4 vCPUs (Intel Xeon).", "r²SCAN+U search for the lowest filling of the orbitals (56 atoms, 4 k-points, spin-polarised, light settings): 19 s on 16 vCPUs (AMD EPYC).", "r²SCAN+U relaxation, 4 runs (spin-polarised): from 69 s (56 atoms, 32 k-points, 8 steps) to 3.4 min (28 atoms, 4×4×4 k-mesh, 16 steps) on 16 vCPUs, summing to 7.9 min.", "r²SCAN+U single point with band energies, 3 runs (56 atoms, 96 k-points, spin-polarised): from 87 s (bands at 30 k-points) to 3.4 min (bands at 37 k-points) on 16 vCPUs, summing to 8.0 min.", "Together these used 14 vCPU-hours."]}}